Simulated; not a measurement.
{"formula": "BaSi6N8", "space_group": "Imm2", "property": "Seebeck coefficient against doping and temperature", "of": {"carriers": "holes"}, "method": {"name": "Boltzmann equation at a constant relaxation time, on r²SCAN's bands with spin–orbit coupling", "program": "The DFT code and BoltzTraP2 26.3.1"}, "notes": ["BoltzTraP2 interpolated the bands from 181 k-points that symmetry leaves distinct, and misses further points near the edges by about 1 meV.", "Each mass is that of one parabolic band with as many holes and the same conductivity or Seebeck coefficient.", "The values without an axis are for grains of all orientations side by side.", "While one sign of carrier conducts, the coefficient depends on how the relaxation time changes with energy, and not on its length. The second set of values has scattering in proportion to the density of states, which in doped crystals missed measurements by more, nearly always falling short, and sometimes had the wrong sign.", "Doping only moves the Fermi level in the static crystal's bands, which is crude at 10²¹ per cm³. Phonon drag and polarons are left out, and whether the crystal can be so doped or so heated isn't calculated.", "The remaining notes are on the crystal's structure and ground state.", "The gap in r²SCAN is typically 20 to 30% too narrow, by our tests."], "caution": "Some of these results are doubtful; see the notes after them.", "structure": {"cell": {"a": 7.938, "b": 9.356, "c": 4.841}, "sites": [["Ba", "2a", 0, 0, 0], ["Si", "4d", 0, 0.3715, 0.4835], ["Si", "8e", 0.2011, 0.3392, 0.9884], ["N", "4c", 0.2154, 0, 0.5445], ["N", "4d", 0, 0.3176, 0.1386], ["N", "8e", 0.1794, 0.2982, 0.6371]], "relaxed_in": "r²SCAN", "starting_structure": "a calculated one from the Materials Project"}, "values": {"net_doping_per_cm3": [1e+18, 1e+19, 1e+20, 1e+21], "seebeck_coefficient_microvolt_per_K": {"300 K": [668, 470, 276, 117], "600 K": [755, 556, 359, 168], "900 K": [788, 590, 392, 194]}, "seebeck_coefficient_with_scattering_by_density_of_states_microvolt_per_K": {"300 K": [605, 408, 214, 61], "600 K": [702, 504, 308, 132], "900 K": [755, 557, 360, 172]}, "seebeck_coefficient_by_axis_microvolt_per_K": {"a": {"300 K": [678, 480, 287, 132], "600 K": [769, 571, 373, 180], "900 K": [797, 599, 400, 200]}, "b": {"300 K": [651, 453, 258, 91], "600 K": [725, 526, 329, 136], "900 K": [759, 560, 362, 164]}, "c": {"300 K": [668, 470, 274, 104], "600 K": [754, 556, 358, 171], "900 K": [803, 604, 407, 214]}}, "conductivity_over_relaxation_time_1e18_per_ohm_m_s": {"300 K": [0.016, 0.16, 1.6, 14], "600 K": [0.013, 0.13, 1.3, 12], "900 K": [0.011, 0.11, 1.1, 10]}, "conductivity_over_relaxation_time_by_axis_1e18_per_ohm_m_s": {"a": {"300 K": [0.026, 0.26, 2.6, 26], "600 K": [0.025, 0.24, 2.4, 24], "900 K": [0.022, 0.22, 2.2, 21]}, "b": {"300 K": [0.016, 0.16, 1.6, 13], "600 K": [0.011, 0.11, 1.1, 9.3], "900 K": [0.0084, 0.084, 0.83, 7.1]}, "c": {"300 K": [0.005, 0.05, 0.5, 4.4], "600 K": [0.0041, 0.041, 0.41, 3.7], "900 K": [0.0036, 0.036, 0.36, 3.4]}}, "fermi_level_below_the_valence_band_top_eV": {"300 K": [-0.14, -0.08, -0.01, 0.08], "600 K": [-0.33, -0.21, -0.09, 0.05], "900 K": [-0.55, -0.37, -0.19, 0.01]}, "conductivity_mass_in_electron_masses": {"300 K": [1.8, 1.8, 1.8, 2.0], "600 K": [2.1, 2.1, 2.1, 2.3], "900 K": [2.5, 2.5, 2.5, 2.7]}, "seebeck_mass_in_electron_masses": {"300 K": [3.9, 3.9, 3.9, 4.4], "600 K": [3.8, 3.8, 3.8, 3.6], "900 K": [3.3, 3.3, 3.2, 3.0]}, "highest_power_factor_over_relaxation_time_1e10_W_per_m_K2_s": {"300 K": 20, "600 K": 35, "900 K": 39}, "doping_at_that_power_factor_per_cm3": {"300 K": 9e+20, "600 K": 9e+20, "900 K": 1e+21}, "seebeck_coefficient_at_that_power_factor_microvolt_per_K": {"300 K": 124, "600 K": 174, "900 K": 194}, "gap_of_these_bands_eV": 3.78}, "ground_state": {"method": "r²SCAN", "program": "dft", "energy_above_hull_meV_per_atom": 0, "magnetic_order": "none"}, "notes_on_the_results": {"notes": ["The bands have a gap of 3.78 eV, against a gap of 3.78 eV without spin–orbit coupling.", "Within 0.3 eV of their top, the valence bands have maxima at the zone-boundary point k = (0.5, 0, 0.5) (2 valleys) and at the zone-boundary point k = (0.5, 0.5, 0) (2 valleys, 0.09 eV lower). Here k is in the reciprocal axes of the conventional cell. Valleys with a barrier of under 15 meV between them count as one.", "The highest power factor is sought among the dopings of 10¹⁷ to 10²¹ per cm³ that give the coefficient the carriers' own sign, and leave the Fermi level within 0.5 eV of the gap. At 900 K it is still rising at one of those limits."], "on_the_method": {"known_error": "In our only tests with gaps over 1 eV in r²SCAN, on three oxides and TiCoSb, whose gaps reach 2.2 eV, it fell short of all 14 measured coefficients, typically by a third."}}, "run_times": {"this_property": ["r²SCAN+SOC single point with band energies, 2 runs (15 atoms, 45 k-points): 21 s (bands at 51 k-points) and 43 s (bands at 170 k-points) on 16 vCPUs (AMD EPYC).", "BoltzTraP2, band interpolation and Boltzmann transport (15 atoms, 14 bands, 181 irreducible k-points): 5 s on 4 vCPUs (AMD EPYC).", "BoltzTraP2, band interpolation and search for valleys (15 atoms, 14 bands, 181 irreducible k-points): 4 s on 4 vCPUs (AMD EPYC).", "Together these used 18 vCPU-minutes."]}}